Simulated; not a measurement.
{"formula": "SrLa2Al2O7", "space_group": "I4/mmm", "property": "lattice thermal conductivity", "of": {"temperature_K": 600}, "method": {"name": "the phonons' Boltzmann equation with three-phonon, four-phonon and isotope scattering, and wave-like tunnelling between branches, on forces from r²SCAN", "program": "The DFT code, phono3py 4.13 and FourPhonon 1.3, with our own scripts for the force constants", "known_error": "In our test of r²SCAN near 300 K on 7 crystals with such strongly damped phonons, it was typically a factor of 1.4 from the measured value, and mostly too low."}, "notes": ["The crystal is taken as perfectly ordered, and any mixing of its elements on one kind of site, as in a solid solution, would usually lower the conductivity, and greatly if their masses differ widely.", "The conductivity is a mean over directions, for the perfect lattice as it is at 0 K, whether or not that survives to this temperature.", "The force constants were fitted to the forces in 76 randomly displaced supercells, with Born charges found by perturbation theory with r²SCAN.", "The strongest bonds set the cubic forces' share, which says little of a loosely held atom.", "The carriers' medians are weighted by the heat that each mode carries, and that of the free path needn't be the product of the other two. These medians follow whichever modes still carry the heat, so more scattering can raise them.", "Branches are counted from the lowest at each wavevector.", "The phonons' mesh has 726 wavevectors, and a listed mode's share of the heat is that of all its equivalent wavevectors together. The modes nearest Γ also stand for the longer waves that the mesh misses, so their shares, and those of the lowest frequencies, depend on the mesh. The four-phonon rates are sampled at random, so the lifetime and share of a mode that is scattered mostly that way can be far off.", "Tunnelling between branches is in the conductivity, and is left out of the shares of the heat and of the medians.", "An element's sites are numbered in the order in which the structure lists them.", "Wavevectors q are in the reciprocal axes of the conventional cell.", "The remaining notes are on the crystal's structure and ground state.", "The gap in r²SCAN is typically 20 to 30% too narrow, by our tests."], "caution": "Some of these results are doubtful; see the notes after them.", "values": {"conductivity_W_per_m_K": 4.3, "conductivity_by_axis_W_per_m_K": {"a": 4.7, "b": 4.7, "c": 3.6}, "isotopically_pure_conductivity_W_per_m_K": 4.3, "conductivity_in_100_nm_grains_W_per_m_K": 3.7, "conductivity_by_axis_within_one_100_nm_grain_W_per_m_K": {"a": 4.1, "b": 4.1, "c": 3.0}, "frequency_below_which_heat_is_carried_in_100_nm_grains_cm-1": {"50%": 143, "90%": 476}, "percent_of_heat_by_the_lowest_three_branches_in_100_nm_grains": 39, "lattice_thermal_diffusivity_mm2_per_s": 1.3, "isochoric_heat_capacity_MJ_per_m3_K": 3.2, "heat_carriers": {"median_free_path_nm": 4.0, "median_speed_km_per_s": 3.5, "median_lifetime_ps": 1.6, "percent_of_heat_capacity_that_carries_half_the_heat": 2.3}, "frequency_below_which_heat_is_carried_cm-1": {"50%": 102, "90%": 461}, "percent_of_heat_by_frequency_cm-1": {"0 to 100": 50, "100 to 200": 12, "200 to 300": 11, "300 to 400": 10, "400 to 500": 11, "500 to 600": 5, "over 600": 2}, "percent_of_heat_by_branch": {"1": 18, "2": 22, "3": 9, "4": 3, "5": 4, "6": 1, "7 to 36": 43}, "modes_that_carry_the_most_heat": [{"branch": 2, "at": "q = (1/11, 0, 1/3)", "equivalent_wavevectors": 8, "frequency_cm-1": 44, "speed_km_per_s": 4.2, "lifetime_ps": 17, "percent_of_heat": 4.5}, {"branch": 2, "at": "q = (1/11, 0, 0)", "equivalent_wavevectors": 4, "frequency_cm-1": 37, "speed_km_per_s": 4.3, "lifetime_ps": 20, "percent_of_heat": 3.6}, {"branch": 1, "at": "q = (1/11, 0, 0)", "equivalent_wavevectors": 4, "frequency_cm-1": 35, "speed_km_per_s": 4.2, "lifetime_ps": 19, "percent_of_heat": 3.5}, {"branch": 3, "at": "q = (1/11, 0, 0)", "equivalent_wavevectors": 4, "frequency_cm-1": 55, "speed_km_per_s": 6.5, "lifetime_ps": 5.5, "percent_of_heat": 2.3}, {"branch": 2, "at": "q = (0, 0, 1/3)", "equivalent_wavevectors": 2, "frequency_cm-1": 24, "speed_km_per_s": 4.3, "lifetime_ps": 46, "percent_of_heat": 2.3}, {"branch": 1, "at": "q = (0, 0, 1/3)", "equivalent_wavevectors": 2, "frequency_cm-1": 24, "speed_km_per_s": 4.3, "lifetime_ps": 46, "percent_of_heat": 2.3}, {"branch": 3, "at": "q = (1/11, 0, 1/3)", "equivalent_wavevectors": 8, "frequency_cm-1": 69, "speed_km_per_s": 6.8, "lifetime_ps": 2.9, "percent_of_heat": 2.0}, {"branch": 1, "at": "q = (1/11, 0, 1/3)", "equivalent_wavevectors": 8, "frequency_cm-1": 32, "speed_km_per_s": 3.5, "lifetime_ps": 10, "percent_of_heat": 1.9}], "heat_capacity_weighted_anharmonic_linewidth_percent_of_frequency": 5.2, "cubic_forces_at_classical_thermal_displacements_percent_of_harmonic": 16, "four_phonon_percent_of_heat_carrying_phonons_scattering": 21, "tunnelling_percent_of_conductivity": 21}, "structure": {"cell": {"a": 3.751, "c": 20.582}, "sites": [["Sr", "2a", 0, 0, 0], ["La", "4e", 0, 0, 0.1801], ["Al", "4e", 0, 0, 0.4107], ["O", "2b", 0, 0, 0.5], ["O", "4e", 0, 0, 0.2992], ["O", "8g", 0, 0.5, 0.099]], "relaxed_in": "r²SCAN", "starting_structure": "a calculated one from the Materials Project"}, "ground_state": {"method": "r²SCAN", "program": "dft", "energy_above_hull_meV_per_atom": 8, "magnetic_order": "none"}, "notes_on_the_results": {"notes": ["The conductivity would be 26% higher without four-phonon scattering, and unchanged in the relaxation-time approximation.", "Our own correction for the longest sound waves, which phono3py's mesh samples poorly, gives 9% of the conductivity.", "The grains' walls are taken to scatter every phonon. The conductivity in grains includes 0.91 W/(m K) of tunnelling, which was calculated again with the walls' scattering added to the modes' widths. The values by axis within one grain include tunnelling.", "Tunnelling isn't calculated again for the mean values without four-phonon scattering and with one isotope of each element, but is held at 0.91 W/(m K).", "By the fitted force constants, the lowest optical mode at Γ is 96 cm⁻¹, moving the atoms mostly perpendicular to c, with 90% of its kinetic energy on La; and the lowest mode of the waves that double the cell, at the zone-boundary point q = (0, 0, 1), is 62 cm⁻¹, moving the atoms mostly perpendicular to c, with 42% of its kinetic energy on La, 29% on Sr, 18% on O (13% on O3) and 11% on Al. A mode can be low because its atoms are heavy, so these shares needn't show which atom is held most loosely.", "At 600 K its phonons are strongly damped. Heat then also shifts their frequencies, which is left out, and can change the value by a third or more.", "A separate calculation of its harmonic spectrum, by frozen waves, found no imaginary mode at its own wavevectors."]}, "run_times": {"this_property": ["Drawing of randomly displaced supercells: 1 s on 4 vCPUs (AMD EPYC).", "r²SCAN single point, 44 runs: from 14 s (36 atoms, 12 k-points) to 40 s (36 atoms, 16 k-points) on 4 vCPUs, summing to 17 min.", "r²SCAN single point, 36 runs: from 7 s to 13 s (both of those: 60 atoms, 8 k-points) on 16 vCPUs (AMD EPYC), summing to 6.1 min.", "r²SCAN DFPT permittivity and Born charges with their ground state (12 atoms, 72 k-points, further k-points of its own for the field's response): 25 s on 4 vCPUs (Intel Xeon Platinum 8259CL).", "phono3py and FourPhonon, phonon Boltzmann transport with three-phonon scattering and randomly sampled four-phonon processes, after a fit of force constants to given forces (12 atoms, 726 three-phonon q-points): 4.2 min on 16 vCPUs (AMD EPYC).", "Together these used 3.9 vCPU-hours."]}}